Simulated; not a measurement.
{"formula": "C12H6N4", "space_group": "P2_1/c", "property": "refractive index and optical absorption", "method": {"name": "r²SCAN+rVV10 by independent particles, moved to HSE06's gap, without excitons, local fields, phonons or spin–orbit coupling", "program": "dft", "known_error": "In our tests on three crystals of molecules or rare-gas atoms the refractive index was 6 to 9% too high, partly because their relaxed cells are denser than the measured ones."}, "notes": ["Local fields, which are strong in a molecule or a molecular ion, would lower the index most along its bonds, and can halve the birefringence.", "The onsets rest on HSE06's gap, which is too narrow in such crystals, and leave out excitons, which lower a real edge and so take back much of that error, or reverse it. In our two tests, that gap lay 0.3 and 0.4 eV above the measured edge of absorption.", "Coordinates of k are in the reciprocal axes of the conventional cell.", "The remaining notes are on the crystal's structure and ground state.", "In a crystal of molecules, the gap in r²SCAN+rVV10 was typically 35 to 45% narrower than by G₀W₀ in our tests."], "values": {"refractive_index_at_long_wavelengths": 1.88, "electronic_permittivity": 3.54, "refractive_index_at_589_nm": 1.96, "refractive_index_at_589_nm_by_polarisation": {"at 25° from a": 1.53, "along b": 2.0, "at 23° from c": 2.27}, "birefringence_at_long_wavelengths": 0.646, "birefringence_at_589_nm": 0.735, "abbe_number": 16, "onset_of_direct_absorption_at_1_per_μm_eV": 4.27, "onset_above_band_gap_eV": 0.13, "onset_of_direct_absorption_at_10_per_μm_eV": 4.28, "direct_absorption_at_589_nm_per_μm": 0, "efficiency_of_an_ideal_solar_cell_0.5_μm_thick_by_direct_absorption_percent": 0.0}, "structure": {"cell": {"a": 3.654, "b": 9.937, "c": 12.688, "beta": 92.35}, "sites": [["C", "4e", 0.0287, 0.0584, 0.465], ["C", "4e", 0.0091, 0.7047, 0.5715], ["C", "4e", 0.059, 0.6888, 0.0032], ["C", "4e", 0.1312, 0.2303, 0.8305], ["C", "4e", 0.2161, 0.1365, 0.307], ["C", "4e", 0.3746, 0.1049, 0.2085], ["H", "4e", 0.0804, 0.6035, 0.5486], ["H", "4e", 0.1754, 0.1508, 0.7739], ["H", "4e", 0.169, 0.7049, 0.9265], ["N", "4e", 0.1661, 0.032, 0.3712], ["N", "4e", 0.5107, 0.0806, 0.13]], "relaxed_in": "r²SCAN+rVV10", "starting_structure": "a measured one from the Crystallography Open Database"}, "ground_state": {"method": "r²SCAN+rVV10", "program": "dft", "energy_above_hull_meV_per_atom": 298, "magnetic_order": "none"}, "notes_on_the_results": {"notes": ["Every transition is moved up by 0.72 eV, which makes the least direct gap 4.27 eV, as in HSE06. The band gap in HSE06 is 4.14 eV, and without phonons nothing is absorbed between the two.", "The transition across r²SCAN+rVV10's least direct gap, at a point near k = (0, 0.26, 0), is weak: its Kane energy 2|p|²/m is 0.70 eV, as a mean over polarisations. Several states lie at each end, and the Kane energy is summed over those at one end. The first transition at that point whose mean Kane energy is 1 eV or more lies 0.09 eV higher. But absorption is strong just above that gap, so the transition across the least direct gap doesn't describe the edge.", "The polarisations' onsets lie close together: their spread, from where one reaches 1 per μm to where all do, is 0.08 eV.", "Up to 11 eV, the mean ε₂, smoothed by 0.1 eV, has 5 peaks, of which the lowest in energy and the most prominent are 7.0 at 4.6 eV, 5.4 at 5.3 eV, 2.9 at 7.1 eV and 4.6 at 9.3 eV.", "The remaining notes are on the crystal's structure and ground state.", "Its volume ends 7% smaller than in the measured structure from which it began. The calculation leaves out thermal and zero-point expansion."]}, "run_times": {"this_property": ["HSE06 single point with band energies (44 atoms, 12 k-points, bands at 8 k-points): 47 s on 16 vCPUs (Intel Xeon).", "r²SCAN+rVV10 single point with independent-particle optics (44 atoms, 48 k-points, 184 bands, k·p interpolation between the k-points): 40 s on 16 vCPUs (Intel Xeon).", "r²SCAN+rVV10 single point with independent-particle optics (44 atoms, 48 k-points, 1 k-point for the optics, 68 empty bands): 35 s on 16 vCPUs (Intel Xeon).", "Together these used 33 vCPU-minutes."]}}